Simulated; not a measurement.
{"formula": "RbGdCl4", "space_group": "P-1", "property": "refractive index and optical absorption", "method": {"name": "r²SCAN+rVV10 by independent particles, moved to HSE06's gap, without excitons, local fields, phonons or spin–orbit coupling", "program": "dft", "known_error": "We have no test on magnets, and in our tests on 54 other crystals with direct gaps over 1.2 eV, it missed the refractive index measured below the gap by 3% on average."}, "notes": ["In a magnet one shift for all transitions is crude, and those within an ion's own shell, which colour many such crystals, are missing. r²SCAN+rVV10 misplaces the f levels of Gd, so the transitions from or to them are unreliable.", "The onsets rest on HSE06's gap, which is too narrow in such halides, and leave out excitons, which lower a real edge and so take back part of that error. In our tests on five, that gap lay from 1.5 eV under the measured edge of absorption to 0.3 above it.", "The remaining notes are on the crystal's structure and ground state.", "The gap of a halide in r²SCAN+rVV10 is typically 25 to 35% too narrow, by our tests.", "r²SCAN+rVV10 can choose the wrong magnetic order, or give one to a crystal that really has none."], "caution": "The crystal's structure or ground state is in some doubt; see the notes after the results.", "values": {"refractive_index_at_long_wavelengths": 1.7, "electronic_permittivity": 2.89, "refractive_index_at_589_nm": 1.72, "refractive_index_at_589_nm_by_polarisation": {"at 28° from b": 1.7, "at 38° from a": 1.72, "nearly perpendicular to the ab plane": 1.74}, "birefringence_at_long_wavelengths": 0.033, "birefringence_at_589_nm": 0.035, "abbe_number": 51, "onset_of_direct_absorption_at_1_per_μm_eV": 5.92, "onset_above_band_gap_eV": 0.06, "onset_of_direct_absorption_at_10_per_μm_eV": 7.25, "direct_absorption_at_589_nm_per_μm": 0, "efficiency_of_an_ideal_solar_cell_0.5_μm_thick_by_direct_absorption_percent": 0.0}, "structure": {"cell": {"a": 6.428, "b": 6.761, "c": 7.977, "alpha": 90, "beta": 93.94, "gamma": 99.49}, "sites": [["Rb", "2i", 0.2293, 0.2792, 0.0426], ["Gd", "2i", 0.1977, 0.795, 0.4437], ["Cl", "2i", 0.0905, -0.0012, 0.713], ["Cl", "2i", 0.1104, 0.5093, 0.6896], ["Cl", "2i", 0.3245, 0.7668, 0.1356], ["Cl", "2i", 0.4126, 0.2045, 0.418]], "relaxed_in": "r²SCAN+rVV10", "starting_structure": "a guess, made by putting other elements into another crystal's structure, and relaxing or resizing it with learned potentials"}, "ground_state": {"method": "r²SCAN+rVV10", "program": "dft", "energy_above_hull_meV_per_atom": 17, "magnetic_order": "antiferromagnetic", "kind_of_order_is_decided_in_this_method": false}, "notes_on_the_results": {"notes": ["Every transition is moved up by 1.93 eV, which makes the least direct gap 5.86 eV, as in HSE06. That is also its band gap.", "The transition across r²SCAN+rVV10's least direct gap is weak: its Kane energy 2|p|²/m is 0.02 eV, as a mean over polarisations. That is summed over the 4 transitions within about 0.03 eV of the lowest. The first transition at that point whose mean Kane energy is 1 eV or more lies 1.72 eV higher.", "The polarisations' onsets lie close together: their spread, from where one reaches 1 per μm to where all do, is 0.05 eV.", "Up to 13 eV, the mean ε₂, smoothed by 0.1 eV, has peaks of 0.53 at 6.2 eV and 4.1 at 10.2 eV.", "The remaining notes are on the crystal's structure and ground state.", "Learned potentials relaxed some other structures of this formula and put them higher, and DFT didn't calculate them, so one may still be lower.", "The magnetic order is undecided, since the lowest states are too close to rank with confidence."]}, "run_times": {"this_property": ["HSE06 single point with band energies (24 atoms, 8 k-points, bands at 4 k-points, spin-polarised): 74 s on 32 vCPUs (Intel Xeon).", "r²SCAN+rVV10 single point with independent-particle optics (24 atoms, 60 k-points, 30-point k-mesh for the optics, 279 bands, k·p interpolation between the k-points, spin-polarised): 1.7 min on 16 vCPUs (AMD EPYC).", "r²SCAN+rVV10 single point with independent-particle optics (24 atoms, 60 k-points, 1 k-point for the optics, 107 empty bands, spin-polarised): 4.7 min on 16 vCPUs (Intel Xeon).", "Together these used 2.4 vCPU-hours."]}}